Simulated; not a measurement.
{"formula": "BaTiSe3", "space_group": "C222_1", "property": "band gap", "method": {"name": "HSE06, without phonons or spin–orbit coupling", "program": "dft", "known_error": "In our tests HSE06 closed several narrow gaps, of up to 0.3 eV, and an optical one of 0.75 eV. A zero can also be false where the real crystal has a lower symmetry."}, "notes": ["The calculation keeps the crystal's symmetry, so it could miss a gap that needs orbitals or charges to order, or atoms to pair."], "caution": "The crystal's structure or ground state is in some doubt; see the notes after the results.", "structure": {"cell": {"a": 7.054, "b": 12.184, "c": 6.006}, "sites": [["Ba", "4b", 0, 0.1708, 0.25], ["Ti", "4a", 0.5442, 0, 0], ["Se", "4b", 0, 0.6671, 0.25], ["Se", "8c", 0.2441, 0.0839, 0.7658]], "relaxed_in": "r²SCAN+rVV10", "starting_structure": "a calculated one from the Open Quantum Materials Database"}, "values": {"band_gap_eV": 0.0}, "measured": ["Measured on BaTiSe3 (P31c): band gap 0.2 eV (lowest absorption edge in polarised infrared transmission)."], "ground_state": {"method": "r²SCAN+rVV10", "program": "dft", "energy_above_hull_meV_per_atom": 0, "band_gap_eV": 0.0, "magnetic_order": "none"}, "notes_on_the_results": {"notes": ["The bands touch, cross or nearly do, so any gap is under 0.05 eV.", "The band edges aren't followed once the gap has closed, so how far the bands overlap or have crossed is unknown.", "The remaining notes are on the crystal's structure and ground state.", "The ground state's bands, in r²SCAN+rVV10, touch or overlap only slightly, and that functional can close a real gap."]}, "run_times": {"this_property": ["HSE06 single point with band energies (10 atoms, 64 k-points, bands at 5 k-points): 55 s on 16 vCPUs (Intel Xeon).", "HSE06 single point (10 atoms, 64 k-points): 13 s on 16 vCPUs (AMD EPYC).", "Together these used 18 vCPU-minutes."]}}